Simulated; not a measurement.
{"formula": "AgIn8Bi2", "space_group": "C2/m", "property": "orbital make-up of the electronic states", "method": {"name": "r²SCAN, with Löwdin's projections of the states", "program": "our DFT code", "known_error": "In our tests on 61 crystals, our DFT code and VASP agreed within 0.05 eV on a centre and 1 point on a share nine times in ten, but another choice of orbitals often changes a share by 10 to 60% of itself, and typically moves a centre by 0.1 eV, or by 0.3 for an early metal's d and 0.7 for a metal's p."}, "notes": ["Our DFT code projects the states on free atoms' orbitals, made orthogonal by Löwdin's method, and our own script averages over energy, so counts and shares are approximate.", "A shell's centre is the mean energy of the middle 80% of its filled states, over all its element's atoms, and its marks are the means around their 10% and 90% points. Its count includes its share of the bonds, so a formally empty shell has one too.", "Energies are from the Fermi level, and states are counted down to −12 eV, or −17 for In 5s, In 5p, Bi 6s and Bi 6p. A shell may have gaps between its marks, so its centre is a mean and needn't be a level. Weight in a distant band can pull a mark far out, and the centre too.", "Densities of states are of both spins, and are converged to about 5%, except beside narrow peaks and in dips. Those at the Fermi level are averaged over about 0.1 eV, so beside a steep edge they take in its tail.", "The rest of the states lies in shells that aren't named, such as most elements' outer s, or in no orbital, as between the atoms. Most metals' empty p shells aren't projected on, so their neighbours' counts and shares take in part of that weight.", "These states are calculated without spin–orbit coupling, which would split Bi 6p and In 5p."], "caution": "The crystal's structure or ground state is in some doubt; see the notes after the results.", "values": {"filled_shells": {"Ag 4d": {"electrons_per_atom": 9.8, "centre_eV": -5.17, "lower_mark_eV": -6.0, "upper_mark_eV": -4.4}, "In 5s": {"electrons_per_atom": 1.4, "centre_eV": -4.69, "lower_mark_eV": -7.8, "upper_mark_eV": -1.1}, "In 5p": {"electrons_per_atom": 1.7, "centre_eV": -3.36, "lower_mark_eV": null, "upper_mark_eV": -0.5}, "Bi 6s": {"electrons_per_atom": 1.7, "centre_eV": -10.67, "lower_mark_eV": -11.8, "upper_mark_eV": -4.5}, "Bi 6p": {"electrons_per_atom": 3.1, "centre_eV": -2.72, "lower_mark_eV": -6.3, "upper_mark_eV": -0.6}}, "states_at_the_fermi_level_per_eV_per_atom": 0.43, "mean_states_per_eV_per_atom_in_ranges_from_the_fermi_level": {"−1.5 to 0 eV": 0.46, "−0.3 to 0 eV": 0.43, "0 to 0.3 eV": 0.43, "0 to 1.5 eV": 0.44}, "shares_at_the_fermi_level_percent": {"In 5p": 55, "In 5s": 20, "Bi 6p": 18, "Bi 6s": 2, "Ag 4d": 1, "the rest": 4}, "states_at_the_fermi_level_per_eV_per_atom_of_its_element": {"Ag 4d": 0.044, "In 5s": 0.12, "In 5p": 0.32, "Bi 6s": 0.046, "Bi 6p": 0.41}}, "structure": {"cell": {"a": 18.318, "b": 4.336, "c": 7.724, "beta": 98.72}, "sites": [["Ag", "2a", 0, 0, 0], ["In", "4i", 0.0825, 0, 0.4804], ["In", "4i", 0.1523, 0, 0.9748], ["In", "4i", 0.3353, 0, 0.7136], ["In", "4i", 0.4786, 0, 0.2344], ["Bi", "4i", 0.2994, 0, 0.279]], "relaxed_in": "r²SCAN", "starting_structure": "a calculated one from the Alexandria database"}, "ground_state": {"method": "r²SCAN", "program": "our DFT code", "energy_above_hull_meV_per_atom": 78, "magnetic_order": "none"}, "notes_on_the_results": {"notes": ["Part of In 5p lies far down, among the s bands, which pull its lower mark down to −8.7 eV, so that isn't given as a value.", "Within 1.5 eV of the Fermi level the density of states, per eV and atom and averaged over about 0.1 eV, is highest (0.51) at the lower end of that range. Within 1.5 eV of the Fermi level it is lowest (0.42) at +0.30 eV.", "The remaining notes are on the crystal's structure and ground state.", "The crystal's relaxation moved far from the starting structure.", "Started from a learned potential's guess instead, DFT relaxes the crystal into another form, with space group C2/m and 28.26 Å³ per atom, which is 10 meV per atom lower, and which the energy above the hull doesn't count."]}, "run_times": {"this_property": ["Our DFT code, r²SCAN single point with density of states (11 atoms, 405 k-points, 2,304-point k-mesh for the density of states): 2.2 min on 16 vCPUs (Intel Xeon)."]}}